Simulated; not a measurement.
{"material": "A free film of α (corundum, R-3c) Al2O3 with (0001) faces, 8 layers of cations thick, at its crystal's own lattice, with 2 × (H2O taken up) on each face of the cell", "series": ["A free film of α (corundum, R-3c) Al2O3 with (0001) faces, 8 layers of cations thick, at its crystal's own lattice, with both faces ended alike. What changes is the ending.", "A free film of α (corundum, R-3c) Al2O3 with (0001) faces, 8 layers of cations thick, at its crystal's own lattice, with n × (H2O taken up) on each face of the cell. What changes is the number n."], "method": "Plane-wave PAW DFT in VASP 6.6.1, with static nuclei and a 600 eV cutoff, on a neutral periodic film of Al16O28H8 with 14 Å of vacuum and a dipole correction. It was cut from the crystal's r²SCAN+rVV10 structure (indexed on a cell of 4.750, 4.750 and 12.963 Å at 90.0°, 90.0° and 120.0°), with a face of 4.750 × 4.750 Å at 60.0°. Energies are on a 3×3 k-mesh. Levels are on a 4×4 one with Γ, which can miss a band's edge, and so are HSE06's energies, as differences from r²SCAN+rVV10's. One-shot HSE06 is HSE06's energy and levels on r²SCAN+rVV10's orbitals, without self-consistency. There is no vibrational energy, substrate or electrode. The learned potential PET-MAD, with an electrostatic term of ours, relaxed 1336 arrangements of a face on 3 cuts of the crystal, with the inside held, and then 96 whole films. With its steps, r²SCAN+rVV10 relaxed 4 structures, and this is the lowest that keeps the phase. The others ended +0.03, +0.06 and +0.12 eV from it. No larger cell was searched, and no other phase unless the film fell into it. Every atom was free, with no symmetry. The other functionals' values are single points on that structure and on its crystal's. By our own marks, a film keeps its phase if at most a twentieth of its middle layers' bonds break, as few are new, and as vectors they lie within 0.35 Å of the crystal's on average. A bond that moves by over 1.2 Å counts as broken.", "known_errors": ["r²SCAN+rVV10's adsorption energies of water, with no vibrations, against 10 heats measured on oxides' powders: 39% off on average (our mark is 25%), and 10 are too large in size; the changes between them are 59% off (mark 50%), and 26 of 33 go the right way. This missed our marks.", "r²SCAN+rVV10's adsorption energies of water and ammonia, with no vibrations, against 6 from thermal desorption off single faces of TiO2 and MgO: 24% off on average (our mark is 25%), and 5 are too large in size; the changes between them are 40% off (mark 50%), and 6 of 6 go the right way. This met our marks.", "r²SCAN+rVV10's surface energies with water, against 7 measured on powders: 62% off on average (our mark is 25%), and 0 are too large in size; the changes between them are 92% off (mark 50%), and 13 of 17 go the right way. This missed our marks.", "The crystals' ionisation energies in HSE06, one-shot or self-consistent, against 9 from photoemission on oxides and GaN: 7% off on average (our mark is 10%), and 3 are too large in size; the changes between them are 71% off (mark 50%), and 24 of 27 go the right way. This missed our marks.", "A search with twice the effort, from another seed, found a lower form, by over 0.02 J/m², in 3 of 34 films with an ending or moved ions that keep their phase. The largest gain was 0.09 J/m², or 8% of their mean surface energy.", "The records give the forms so found, but a film with no such start may have missed as much.", "With hydrogen on the faces, the levels depend on which of several nearly tied arrangements is lowest. In 33 of our first 94 watered films with several forms, those within 0.1 eV of each other differed by over 0.5 eV in the vacuum's step, and by up to 1.9 eV, or 30% of an ionisation energy.", "In PBEsol, Quantum ESPRESSO's energies for each area differ from VASP's by 1.1% on average, in 82 of our bare films.", "On average over the 27 of our bare Al2O3 films that had both, one-shot HSE06 differs from self-consistent HSE06 by 0.2% in the energy for each area, +0.06 eV (+0.8%) in the ionisation energy and -0.01 eV (-0.2%) in the gap."], "doubts": ["Some of these results are doubtful; see the notes after them."], "thickness_at_the_crystal's_density_nm": 1.73, "r²SCAN+rVV10_phase": "Of the 72 bonds that its middle has as cut, it has broken 0, and it has made 0 new. As vectors they lie 0.03 Å from the crystal's. The coordination there is 5.8. So it keeps its phase.", "energies": {"about": "The film's energy over that of its crystal and the gases, for the area of its two faces, so it's their mean. The cell takes up 4 H2O, as free molecules at 0 K.", "surface_energy_J_per_m2": {"r²SCAN+rVV10": -0.236, "r²SCAN": -0.271, "PBEsol": -0.353, "LDA": -0.758, "one-shot HSE06": -0.169}, "the_compound's_usual_phase": "α (corundum, R-3c)", "the_film's_energy_over_that_phase's_crystal_and_the_gases_meV_per_cation": {"r²SCAN+rVV10": -35.9, "r²SCAN": -41.3, "PBEsol": -53.9, "LDA": -115.5, "one-shot HSE06": -25.8}, "coverage": "10.24 × (H2O taken up) per nm²", "energy_of_the_change_from_the_bare_film_eV": {"for": "each (H2O taken up)", "r²SCAN+rVV10": -1.455, "r²SCAN": -1.335, "PBEsol": -1.345, "LDA": -1.697, "one-shot HSE06": -1.167, "methods_agree_on_the_sign": "yes"}}, "r²SCAN+rVV10_stress": {"about": "The film's stress beyond its crystal's, as the mean of its two faces. It's positive where a face would shrink, and x is along the cell's first axis.", "surface_stress_N_per_m": {"xx": -3.38, "yy": -1.62, "xy": 0.48}}, "levels_eV": {"the_top's_vacuum_over_the_bottom's": {"r²SCAN+rVV10": 0.0, "r²SCAN": 0.0, "PBEsol": 0.0, "LDA": 0.0}, "about_the_edges": "Against the vacuum beside each face. The film's own edges are its last filled and first empty levels, wherever in the film they lie. The crystal's edges are those of the bulk, placed by the mean potential at the middle layers' cations, so they leave out surface states and confinement.", "the_film's_own_edges": {"r²SCAN+rVV10": {"top": {"ionisation_energy": 7.19, "electron_affinity": 1.25}, "bottom": {"ionisation_energy": 7.19, "electron_affinity": 1.25}, "gap": 5.94}, "one-shot HSE06": {"top": {"ionisation_energy": 8.05, "electron_affinity": 1.06}, "bottom": {"ionisation_energy": 8.05, "electron_affinity": 1.06}, "gap": 6.99}}, "the_crystal's_edges": {"r²SCAN+rVV10": {"top": {"ionisation_energy": 7.37, "electron_affinity": 0.18}, "bottom": {"ionisation_energy": 7.37, "electron_affinity": 0.18}, "gap": 7.19}, "one-shot HSE06": {"top": {"ionisation_energy": 8.18, "electron_affinity": 0.05}, "bottom": {"ionisation_energy": 8.18, "electron_affinity": 0.05}, "gap": 8.14}}, "change_in_the_crystal's_ionisation_energy_from_the_bare_film_as_the_faces'_mean": {"r²SCAN+rVV10": 0.6, "one-shot HSE06": 0.6, "methods_agree_on_the_sign": "yes"}}, "r²SCAN+rVV10_structure": {"about": "Coordinations are Hoppe's effective ones, with their weighted bond lengths. An anion's charge is Bader's, with its hydrogens'. A face's anions are those down to 1.2 Å under its outer layer of cations. As cut, each layer has cations at more than one height, and the spacings are between the layers' mean heights, not between single planes.", "space_group_within_0.05_A": "P1", "its_cut_leaves_two_like_faces": true, "the_crystal": {"coordination": 5.8, "bond_A": 1.899, "bader_charge_e": 2.52, "anions": ["6 O on 4 cations at 1.91 Å, -1.68 e"]}, "layers_of_cations_from_the_top": {"coordination": [4.8, 5.8, 5.8, 5.8, 5.8, 5.8, 5.8, 4.8], "bond_A": [1.821, 1.9, 1.9, 1.898, 1.898, 1.9, 1.9, 1.821], "bader_charge_e": [2.5, 2.52, 2.52, 2.52, 2.52, 2.52, 2.52, 2.5]}, "spacings_between_them_A": [1.968, 2.214, 2.16, 2.157, 2.16, 2.214, 1.968], "their_changes_from_the_crystal's_percent": [-8.9, 2.5, 0.0, -0.1, 0.0, 2.5, -8.9], "each_face's_anions_and_any_foreign_ones_inside": {"top": ["2 O on 3 cations at 1.80 Å, -1.65 e", "1 OH on 1 cation at 1.75 Å, -0.80 e", "1 OH on 3 cations at 1.93 Å, -0.90 e", "1 OH2 on 0 cations, +0.00 e"], "bottom": ["2 O on 3 cations at 1.80 Å, -1.65 e", "1 OH on 1 cation at 1.75 Å, -0.80 e", "1 OH on 3 cations at 1.93 Å, -0.90 e", "1 OH2 on 0 cations, +0.00 e"]}, "cell_A": [[4.75, 0.0, 0.0], [2.375, 4.113, 0.0], [0.0, 0.0, 34.7]], "fractional_positions": {"H": "0.1535 0.8799 0.7983; 0.7441 0.4062 0.7961; 0.7307 0.7454 0.7899; 0.4781 0.6155 0.7454; 0.3882 0.0926 0.2546; 0.2584 0.4752 0.2101; 0.5976 0.1495 0.2039; 0.1240 0.0324 0.2017", "O": "0.5996 0.6382 0.7901; 0.9427 0.9908 0.7857; 0.3467 0.6572 0.7209; 0.9791 0.3492 0.7164; 0.6485 0.9878 0.7163; 0.0288 0.6426 0.6563; 0.6356 0.3411 0.6558; 0.3362 0.0191 0.6554; 0.0000 0.3096 0.5935; 0.6941 0.0027 0.5935; 0.3047 0.6963 0.5931; 0.6671 0.3627 0.5312; 0.3606 0.9759 0.5311; 0.9728 0.6692 0.5311; 0.3339 0.6416 0.4689; 0.6403 0.0293 0.4688; 0.0272 0.3360 0.4688; 0.3071 0.0002 0.4069; 0.0008 0.6960 0.4065; 0.6938 0.3088 0.4064; 0.9845 0.3544 0.3446; 0.6625 0.9758 0.3442; 0.3610 0.6705 0.3436; 0.0159 0.6352 0.2836; 0.6546 0.3273 0.2835; 0.3465 0.0029 0.2791; 0.0132 0.9324 0.2143; 0.3656 0.2370 0.2099", "Al": "0.9683 0.0155 0.7356; 0.3268 0.3231 0.6920; 0.6740 0.6663 0.6828; 0.9983 0.0036 0.6315; 0.3343 0.3365 0.6174; 0.6665 0.6693 0.5693; 0.0005 0.0022 0.5553; 0.3336 0.3361 0.5069; 0.6671 0.6692 0.4931; 0.0009 0.0021 0.4447; 0.3340 0.3350 0.4307; 0.6670 0.6700 0.3826; 0.9999 0.0010 0.3685; 0.3374 0.3393 0.3172; 0.6805 0.6490 0.3080; 0.9882 0.9828 0.2644"}}, "notes_on_the_results": {"doubts": ["Some of its molecules are on no cation, and can turn at little cost, so its levels and the vacuum's step are those of just one of many nearly tied arrangements."]}, "run_times": ["a crystal's r²SCAN+rVV10 relaxation in VASP, with steps from PET-MAD (10 atoms): 409 s on 8 vCPUs (AMD EPYC).", "a search of the faces with the learned potential PET-MAD, 10 runs (40 to 52 atoms): 109 to 588 s each on 16 vCPUs (AMD EPYC, Intel Xeon).", "a film's r²SCAN+rVV10 relaxation in VASP, with steps from PET-MAD, 5 runs (40 to 52 atoms): 418 to 564 s each on 16 vCPUs (AMD EPYC, Intel Xeon).", "relaxations with the learned potential PET-MAD, 3 runs (40 to 52 atoms): 29 to 41 s each on 8 vCPUs (AMD EPYC).", "a film's single points in VASP, in r²SCAN+rVV10, r²SCAN, PBEsol and the LDA, with Bader's charges by critic2, 2 runs (40 to 52 atoms): 370 to 533 s each on 16 vCPUs (AMD EPYC).", "a film's one-shot HSE06 single point in VASP, after one in r²SCAN+rVV10, 2 runs (40 to 52 atoms): 547 to 847 s each on 16 vCPUs (AMD EPYC).", "a crystal's single points in VASP, in r²SCAN+rVV10, r²SCAN, PBEsol and the LDA, with Bader's charges by critic2, 2 runs (10 atoms): 139 to 185 s each on 8 vCPUs (AMD EPYC).", "a crystal's one-shot HSE06 single point in VASP, after one in r²SCAN+rVV10 (10 atoms): 135 s on 16 vCPUs (AMD EPYC).", "a crystal's one-shot HSE06 single point in VASP, after one in r²SCAN+rVV10 (10 atoms): 212 s on 8 vCPUs (AMD EPYC).", "a molecule's r²SCAN+rVV10 relaxation in VASP, and its single points in the other functionals (3 atoms): 457 s on 16 vCPUs (AMD EPYC)."]}